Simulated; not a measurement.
{"formula": "PbRhPuO6", "space_group": "P-31c", "property": "Bader charges", "method": {"name": "r²SCAN+U (U = 1 eV on Pu), with Bader's analysis of the density", "program": "our DFT code", "known_error": "In our tests on over 100 crystals, our DFT code's and VASP's mean charges of an element differed by 0.01 e in the median, and by about 0.3 e at most, in perchlorates, where our DFT code's match a calculation with all the electrons."}, "notes": ["A Bader charge is not an oxidation state: in a salt it's usually smaller, and in an alloy it also counts how the atoms share the space.", "Our own script averages the atoms' charges, and gives any maximum of the density on a bond between two like atoms of a non-metal or metalloid to those atoms.", "The values leave out spin–orbit coupling.", "The remaining notes are on the crystal's structure and ground state.", "r²SCAN+U can choose the wrong magnetic order, or give one to a crystal that really has none."], "caution": "The crystal's structure or ground state is in some doubt; see the notes after the results.", "structure": {"cell": {"a": 5.238, "c": 11.115}, "sites": [["Pb", "2b", 0, 0, 0], ["Rh", "2c", "1/3", "2/3", 0.25], ["Pu", "2d", "2/3", "1/3", 0.25], ["O", "12i", 0.0029, 0.3603, 0.1483]], "relaxed_in": "r²SCAN+U (U = 1 eV on Pu)", "starting_structure": "a calculated one from the Alexandria database"}, "values": {"mean_charges_e": {"Pb": 1.57, "Rh": 1.47, "Pu": 2.67, "O": -0.95}, "mean_basin_volumes_Å3": {"Pb": 21.8, "Rh": 11.5, "Pu": 13.4, "O": 14.2}}, "ground_state": {"method": "r²SCAN+U", "program": "our DFT code", "energy_above_hull_meV_per_atom": 211, "magnetic_order": "antiferromagnetic"}, "notes_on_the_results": {"notes": ["The remaining notes are on the crystal's structure and ground state.", "The ground state's moments on plutonium are the spins alone, without the orbital moments that spin–orbit coupling brings. The real moments on plutonium, and their order, may be quite different, or they may vanish."]}, "run_times": {"this_property": ["Our DFT code, r²SCAN+U single point with Bader charges (18 atoms, 196 k-points, spin-polarised): 79 s on 16 vCPUs (Intel Xeon)."]}}